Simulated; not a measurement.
{"formula": "Ca2V3O8", "space_group": "C2/m", "property": "shifts of the vibrations at Γ with pressure", "method": {"name": "harmonic modes at Γ, from force constants by displacements in r²SCAN+U, in cells with 2% less and more volume, with the shape and atoms relaxed, in the same magnetic order", "program": "The DFT code, with our own scripts for the modes and their slopes", "known_error": "We haven't tested a magnet's slopes against measurement, but in 14 insulators without moments, half of 62 measured slopes, all under 10 cm⁻¹ per GPa, were met within 0.4."}, "notes": ["A Grüneisen parameter is −d ln ν/d ln V, and a slope is that times the frequency over the bulk modulus, both at zero pressure and 0 K.", "In our tests, two codes' Grüneisen parameters differed by up to 0.15 for lines above 170 cm⁻¹, and mostly by up to 0.4 for those from 90 to 150, and none under 90 was compared. For a line near 90 cm⁻¹ that pressure softens fast, they were −5.9 and −4.4.", "Polar modes are taken at their transverse frequencies.", "The cell's angles change too, so the axes' changes needn't add up to the volume's.", "The remaining notes are on the crystal's structure and ground state.", "r²SCAN+U can choose the wrong magnetic order, or give one to a crystal that really has none.", "A U can give moments to a compound with one d electron that really has none, as it does the metal SrVO₃, and VO₂, whose ions really pair."], "caution": "The crystal's structure or ground state is in some doubt; see the notes after the results.", "structure": {"cell": {"a": 11.136, "b": 6.189, "c": 4.872, "beta": 111.26}, "sites": [["Ca", "4i", 0.2758, 0, 0.8403], ["V", "2a", 0, 0, 0], ["V", "4h", 0, 0.2707, 0.5], ["O", "4i", 0.0996, 0, 0.3934], ["O", "4i", 0.3975, 0, 0.5455], ["O", "8j", 0.1039, 0.2183, 0.8866]], "relaxed_in": "r²SCAN+U (U = 1 eV on V)", "starting_structure": "a calculated one from the Materials Project"}, "values": {"highest_mode_slope_cm-1_per_GPa": 3.8, "highest_mode_gruneisen_parameter": 0.69, "least_gruneisen_parameter_of_modes_from_50_cm-1": 0.39, "modes": [{"frequency_cm-1": 153, "symmetry": "Bu", "allowed_in": "infrared", "gruneisen_parameter": 1.7, "slope_cm-1_per_GPa": 1.9, "kinetic_energy_and_motion": "V 83%"}, {"frequency_cm-1": 163, "symmetry": "Bg", "allowed_in": "Raman", "gruneisen_parameter": 2.4, "slope_cm-1_per_GPa": 3.0, "kinetic_energy_and_motion": "V 76%"}, {"frequency_cm-1": 186, "symmetry": "Au", "allowed_in": "infrared", "gruneisen_parameter": 1.81, "slope_cm-1_per_GPa": 2.6, "kinetic_energy_and_motion": "V 52%, Ca 37%"}, {"frequency_cm-1": 187, "symmetry": "Bg", "allowed_in": "Raman", "gruneisen_parameter": 1.56, "slope_cm-1_per_GPa": 2.2, "kinetic_energy_and_motion": "Ca 38%, O 34%, V 28%"}, {"frequency_cm-1": 209, "symmetry": "Ag", "allowed_in": "Raman", "gruneisen_parameter": 1.14, "slope_cm-1_per_GPa": 1.8, "kinetic_energy_and_motion": "Ca 63%, O 37%"}, {"frequency_cm-1": 210, "symmetry": "Bu", "allowed_in": "infrared", "gruneisen_parameter": 2.34, "slope_cm-1_per_GPa": 3.8, "kinetic_energy_and_motion": "O 51%, Ca 39%"}, {"frequency_cm-1": 217, "symmetry": "Ag", "allowed_in": "Raman", "gruneisen_parameter": 1.26, "slope_cm-1_per_GPa": 2.1, "kinetic_energy_and_motion": "Ca 72%, O 23%"}, {"frequency_cm-1": 221, "symmetry": "Bu", "allowed_in": "infrared", "gruneisen_parameter": 1.06, "slope_cm-1_per_GPa": 1.8, "kinetic_energy_and_motion": "Ca 56%, V 26%, O 18%"}, {"frequency_cm-1": 231, "symmetry": "Ag", "allowed_in": "Raman", "gruneisen_parameter": 1.75, "slope_cm-1_per_GPa": 3.1, "kinetic_energy_and_motion": "Ca 54%, O 45%"}, {"frequency_cm-1": 233, "symmetry": "Au", "allowed_in": "infrared", "gruneisen_parameter": 3.01, "slope_cm-1_per_GPa": 5.4, "kinetic_energy_and_motion": "O 53%, Ca 30%, V 17%; stretches V–O"}, {"frequency_cm-1": 261, "symmetry": "Bg", "allowed_in": "Raman", "gruneisen_parameter": 1.58, "slope_cm-1_per_GPa": 3.2, "kinetic_energy_and_motion": "O 76%, Ca 16%"}, {"frequency_cm-1": 262, "symmetry": "Bu", "allowed_in": "infrared", "gruneisen_parameter": 2.68, "slope_cm-1_per_GPa": 5.4, "kinetic_energy_and_motion": "O 58%, V 25%, Ca 17%; stretches V–O"}, {"frequency_cm-1": 287, "symmetry": "Au", "allowed_in": "infrared", "gruneisen_parameter": 1.81, "slope_cm-1_per_GPa": 4.0, "kinetic_energy_and_motion": "V 59%, O 36%; stretches V–O"}, {"frequency_cm-1": 317, "symmetry": "Bg", "allowed_in": "Raman", "gruneisen_parameter": 1.04, "slope_cm-1_per_GPa": 2.5, "kinetic_energy_and_motion": "V 45%, O 27%, Ca 27%"}, {"frequency_cm-1": 324, "symmetry": "Bu", "allowed_in": "infrared", "gruneisen_parameter": 2.14, "slope_cm-1_per_GPa": 5.3, "kinetic_energy_and_motion": "O 54%, Ca 31%, V 16%"}, {"frequency_cm-1": 345, "symmetry": "Ag", "allowed_in": "Raman", "gruneisen_parameter": 1.58, "slope_cm-1_per_GPa": 4.2, "kinetic_energy_and_motion": "O 81%, V 19%; stretches V–O"}, {"frequency_cm-1": 347, "symmetry": "Au", "allowed_in": "infrared", "gruneisen_parameter": 0.9, "slope_cm-1_per_GPa": 2.4, "kinetic_energy_and_motion": "O 91%"}, {"frequency_cm-1": 354, "symmetry": "Bu", "allowed_in": "infrared", "gruneisen_parameter": 0.87, "slope_cm-1_per_GPa": 2.4, "kinetic_energy_and_motion": "O 85%"}, {"frequency_cm-1": 357, "symmetry": "Bg", "allowed_in": "Raman", "gruneisen_parameter": 0.76, "slope_cm-1_per_GPa": 2.1, "kinetic_energy_and_motion": "O 82%"}, {"frequency_cm-1": 389, "symmetry": "Ag", "allowed_in": "Raman", "gruneisen_parameter": 1.34, "slope_cm-1_per_GPa": 4.0, "kinetic_energy_and_motion": "O 72%, V 22%"}, {"frequency_cm-1": 410, "symmetry": "Ag", "allowed_in": "Raman", "gruneisen_parameter": 0.65, "slope_cm-1_per_GPa": 2.0, "kinetic_energy_and_motion": "O 67%, V 29%"}, {"frequency_cm-1": 429, "symmetry": "Bu", "allowed_in": "infrared", "gruneisen_parameter": 0.79, "slope_cm-1_per_GPa": 2.6, "kinetic_energy_and_motion": "V 61%, O 37%"}, {"frequency_cm-1": 446, "symmetry": "Bg", "allowed_in": "Raman", "gruneisen_parameter": 0.88, "slope_cm-1_per_GPa": 3.0, "kinetic_energy_and_motion": "O 92%; stretches V–O"}, {"frequency_cm-1": 456, "symmetry": "Au", "allowed_in": "infrared", "gruneisen_parameter": 1.16, "slope_cm-1_per_GPa": 4.0, "kinetic_energy_and_motion": "O 89%; stretches V–O"}, {"frequency_cm-1": 492, "symmetry": "Bu", "allowed_in": "infrared", "gruneisen_parameter": 1.37, "slope_cm-1_per_GPa": 5.2, "kinetic_energy_and_motion": "O 98%; stretches V–O"}, {"frequency_cm-1": 499, "symmetry": "Bg", "allowed_in": "Raman", "gruneisen_parameter": 1.35, "slope_cm-1_per_GPa": 5.2, "kinetic_energy_and_motion": "O 93%; stretches V–O"}, {"frequency_cm-1": 530, "symmetry": "Au", "allowed_in": "infrared", "gruneisen_parameter": 1.18, "slope_cm-1_per_GPa": 4.8, "kinetic_energy_and_motion": "O 86%; stretches V–O"}, {"frequency_cm-1": 556, "symmetry": "Bu", "allowed_in": "infrared", "gruneisen_parameter": 0.58, "slope_cm-1_per_GPa": 2.5, "kinetic_energy_and_motion": "O 60%, V 38%; stretches V–O"}, {"frequency_cm-1": 563, "symmetry": "Ag", "allowed_in": "Raman", "gruneisen_parameter": 1.12, "slope_cm-1_per_GPa": 4.8, "kinetic_energy_and_motion": "O 92%"}, {"frequency_cm-1": 573, "symmetry": "Bg", "allowed_in": "Raman", "gruneisen_parameter": 0.81, "slope_cm-1_per_GPa": 3.6, "kinetic_energy_and_motion": "O 81%, V 19%; stretches V–O"}, {"frequency_cm-1": 616, "symmetry": "Ag", "allowed_in": "Raman", "gruneisen_parameter": 0.54, "slope_cm-1_per_GPa": 2.6, "kinetic_energy_and_motion": "O 85%, V 15%; stretches V–O"}, {"frequency_cm-1": 618, "symmetry": "Bu", "allowed_in": "infrared", "gruneisen_parameter": 0.86, "slope_cm-1_per_GPa": 4.1, "kinetic_energy_and_motion": "O 73%, V 27%; stretches V–O"}, {"frequency_cm-1": 638, "symmetry": "Au", "allowed_in": "infrared", "gruneisen_parameter": 0.39, "slope_cm-1_per_GPa": 1.9, "kinetic_energy_and_motion": "O 98%; stretches V–O"}, {"frequency_cm-1": 642, "symmetry": "Bu", "allowed_in": "infrared", "gruneisen_parameter": 0.87, "slope_cm-1_per_GPa": 4.3, "kinetic_energy_and_motion": "O 84%, V 16%; stretches V–O"}, {"frequency_cm-1": 686, "symmetry": "Ag", "allowed_in": "Raman", "gruneisen_parameter": 0.56, "slope_cm-1_per_GPa": 2.9, "kinetic_energy_and_motion": "O 99%; stretches V–O"}, {"frequency_cm-1": 718, "symmetry": "Ag", "allowed_in": "Raman", "gruneisen_parameter": 0.69, "slope_cm-1_per_GPa": 3.8, "kinetic_energy_and_motion": "O 99%; stretches V–O"}], "bulk_modulus_GPa": 130, "percent_change_of_axes_for_1_percent_of_volume": {"a": 0.42, "b": 0.36, "c": 0.24}}, "ground_state": {"method": "r²SCAN+U", "program": "dft", "energy_above_hull_meV_per_atom": 23, "magnetic_order": "ferromagnetic", "kind_of_order_is_decided_in_this_method": false}, "notes_on_the_results": {"notes": ["A separate calculation of its harmonic spectrum, by frozen waves, found no imaginary mode at its own wavevectors.", "The remaining notes are on the crystal's structure and ground state.", "The magnetic order is undecided, since the lowest states are too close to rank with confidence.", "The gap depends on the order: in r²SCAN+U and on the same k-points, another state, with opposed spins and no net moment, has a gap that is 0.08 eV wider."]}, "run_times": {"this_property": ["r²SCAN+U relaxation in a fixed cell, 7 runs (13 atoms, 252 k-points, spin-polarised): from 19 s (2 steps) to 39 s (5 steps) on 16 vCPUs (AMD EPYC), summing to 3.1 min.", "r²SCAN+U finite-difference Γ-point phonons with their ground state, 3 runs (13 atoms, 135 k-points, spin-polarised): 2.6 to 4.4 min each on 16 vCPUs (AMD EPYC), summing to 10 min.", "Together these used 3.5 vCPU-hours."]}}